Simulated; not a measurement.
{"formula": "ZnS", "space_group": "F-43m", "property": "the electronic permittivity and Born charges in a chosen functional, on the same structure", "method": {"name": "the electrons' response, starting from the crystal as relaxed in r²SCAN", "program": "our DFT code", "settings": {"functional": "r2scan"}, "run_in": "r²SCAN", "as_run": ["Our DFT code calculated the response to a field by perturbation theory in r²SCAN, on the structure from r²SCAN."], "by_quantity": ["birefringence: r²SCAN, on the structure from r²SCAN, of the electrons alone, at long wavelengths; in size", "electronic permittivity: r²SCAN, on the structure from r²SCAN", "refractive index: r²SCAN, on the structure from r²SCAN, of the electrons alone, at long wavelengths"], "in_general": "Perturbation theory in the chosen functional, with no U, gives the electrons' response to a uniform field, with local fields and exchange and correlation. The structure and magnetic order stay the ground state's, so a difference between functionals is the electrons' alone. Against about 20 crystals' measurements, the mean permittivity in PBEsol was typically 10% high, in r²SCAN 4% high and in HSE06 2% off, more at narrow gaps. Our DFT code, or in a repeat VASP, gives the permittivity and the Born charges, and our own scripts impose the crystal's symmetry and the charges' sum rule, and take square roots for the indices."}, "notes": ["Our DFT code calculated the response to a field by perturbation theory in r²SCAN, on the structure from r²SCAN."], "values": {"electronic_permittivity_in_r²SCAN": 5.43, "refractive_index_in_r²SCAN": 2.33, "birefringence_in_r²SCAN": 0}, "structure": {"cell": {"a": 5.39}, "sites": [["Zn", "4a", 0, 0, 0], ["S", "4c", 0.25, 0.25, 0.25]], "relaxed_in": "r²SCAN", "starting_structure": "a measured one from the Crystallography Open Database"}, "notes_on_the_results": {"notes": ["Electronic permittivity ε∞, with the ions held: 5.43. Well below the gap and above the vibrations, the mean gives a refractive index of 2.330.", "Born charges in e, as means over directions: Zn +1.99, S −1.99."]}, "run_times": {"this_calculation": ["Our DFT code, r²SCAN single point (2 atoms, 7×7×7 k-mesh): 4 s on 4 vCPUs (Intel Xeon).", "Our DFT code, r²SCAN DFPT permittivity and Born charges with their ground state (2 atoms, 7×7×7 k-mesh, 8×8×8 k-mesh for the field's response in a reduced basis): 44 s on 4 vCPUs (Intel Xeon).", "Together these used 3.2 vCPU-minutes."]}}